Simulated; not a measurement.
{"formula": "Mg3ZrPd12", "space_group": "P4/mmm", "property": "electric field gradients and quadrupole couplings", "method": {"name": "r²SCAN", "program": "our DFT code", "known_error": "In our tests on 74 crystals, 83 quadrupole couplings of various elements lay typically 10% from the measured ones, and within 25% four times in five, though small ones can be far off."}, "notes": ["The gradients are for atoms at rest. Vzz is the tensor's principal value of largest size. A coupling is the size of eQVzz/h, for the isotope's tabulated quadrupole moment Q (Stone, IAEA, INDC(NDS)-0833, 2021). A site's number counts its element's sites in the structure's order."], "caution": "Some of these results are doubtful; see the notes after them.", "structure": {"cell": {"a": 3.97, "c": 15.648}, "sites": [["Mg", "1a", 0, 0, 0], ["Mg", "2g", 0, 0, 0.2466], ["Zr", "1b", 0, 0, 0.5], ["Pd", "1c", 0.5, 0.5, 0], ["Pd", "1d", 0.5, 0.5, 0.5], ["Pd", "2h", 0.5, 0.5, 0.248], ["Pd", "4i", 0, 0.5, 0.1236], ["Pd", "4i", 0, 0.5, 0.3734]], "relaxed_in": "r²SCAN", "starting_structure": "a calculated one from the Alexandria database"}, "values": {"sites": {"Mg1": {"Vzz_1e21_V_per_m2": -0.02}, "Mg2": {"Vzz_1e21_V_per_m2": 0.06, "asymmetry": 0.0, "Vzz_axis": "along c", "isotope": "25Mg", "quadrupole_coupling_size_MHz": 0.266, "highest_NQR_line_MHz": 0.08}, "Zr": {"Vzz_1e21_V_per_m2": -0.61, "asymmetry": 0.0, "isotope": "91Zr", "quadrupole_coupling_size_MHz": 2.58, "highest_NQR_line_MHz": 0.775}, "Pd1": {"Vzz_1e21_V_per_m2": -2.85, "asymmetry": 0.0, "isotope": "105Pd", "quadrupole_coupling_size_MHz": 45.4, "highest_NQR_line_MHz": 13.6}, "Pd2": {"Vzz_1e21_V_per_m2": -10.5, "asymmetry": 0.0, "isotope": "105Pd", "quadrupole_coupling_size_MHz": 168, "highest_NQR_line_MHz": 50.4}, "Pd3": {"Vzz_1e21_V_per_m2": -3.28, "asymmetry": 0.0, "isotope": "105Pd", "quadrupole_coupling_size_MHz": 52.3, "highest_NQR_line_MHz": 15.7}, "Pd4": {"Vzz_1e21_V_per_m2": -4.03, "asymmetry": 0.03, "isotope": "105Pd", "quadrupole_coupling_size_MHz": 64.4, "highest_NQR_line_MHz": 19.3}, "Pd5": {"Vzz_1e21_V_per_m2": -7.36, "asymmetry": 0.15, "isotope": "105Pd", "quadrupole_coupling_size_MHz": 117, "highest_NQR_line_MHz": 35.1}}}, "ground_state": {"method": "r²SCAN", "program": "our DFT code", "energy_above_hull_meV_per_atom": 12, "magnetic_order": "none"}, "notes_on_the_results": {"notes": ["At Mg1, a coarser mesh of k-points changes the gradient by 31%.", "At Mg2, a coarser mesh of k-points changes the gradient by 18%.", "The gradient at Pd1, Pd2, Pd3, Pd4 and Pd5 is what is left of large parts that cancel. In our repeats of gradients over 0.3 × 10²¹ V/m² that passed our other checks, our DFT code's and VASP's sizes differed by over a quarter at 3 of 36 sites of Pd and 12 of 55 of Pt.", "At Zr, Pd1, Pd2, Pd3, Pd4 and Pd5, a coarser mesh of k-points may change the gradient by up to a quarter, or by 0.04 × 10²¹ V/m² where it is small.", "At Mg1 the asymmetry comes out as 0.00, with Vzz along c, and 25Mg's coupling and highest NQR line as 0.082 and 0.024 MHz. Only Vzz is given as a value, and it shows only that the gradient is near zero, since in a metal so small a one may be mostly the k-mesh's noise."]}, "run_times": {"this_property": ["Our DFT code, r²SCAN single point with electric field gradients (16 atoms, 768 k-points): 17 s on 16 vCPUs (AMD EPYC).", "Our DFT code, r²SCAN single point with electric field gradients (16 atoms, 392 k-points): 50 s on 4 vCPUs (Intel Xeon).", "Together these used 7.9 vCPU-minutes."]}}